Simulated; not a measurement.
{"formula": "SnTe", "space_group": "Fm-3m", "property": "an insulator's onset of absorption, refractive index and limiting solar efficiency", "method": {"name": "an absorption spectrum, starting from the crystal as relaxed in r²SCAN", "program": "dft", "settings": {"gap": "HSE06", "wavelength": 589, "thickness": 500}, "run_in": "r²SCAN", "in_general": "Direct transitions are summed as independent particles, usually on r²SCAN's bands, and all are moved by one shift, to the chosen method's least direct gap. Excitons, local fields, phonons and spin–orbit coupling are left out. Abbe numbers are typically a quarter too high, and absorption near the edge is often only half the measured. The DFT code gives the shifted dielectric function and the gap's transitions, from few k-points, since it interpolates by k·p theory. Our own scripts work out the absorption, indices, Kane energy and a film's limiting efficiency under NREL's ASTM G173 spectrum."}, "notes": ["If p, d or f levels of Te form a band edge, spin–orbit coupling mixes them, which can brighten a weak or forbidden transition, though not one that parity forbids."], "values": {"photon_energy_at_which_absorption_reaches_1_per_μm_in_eV": null, "height_of_the_onset_of_absorption_above_the_band_gap_in_eV": null, "Kane_energy_of_the_transition_across_the_least_direct_gap_in_eV": null, "spread_of_the_onset_of_absorption_between_polarisations_in_eV": null, "absorption_coefficient_at_589_nm_in_per_μm": null, "limiting_solar_efficiency_of_a_film_500_nm_thick_in_%": null, "refractive_index_at_589_nm": null, "refractive_index_at_589_nm_if_that_lies_below_the_direct_gap": null, "long-wave_refractive_index_by_independent_particles": null, "electronic_permittivity_by_independent_particles": null, "birefringence_at_589_nm": null, "birefringence_at_589_nm_if_that_lies_below_the_direct_gap": null, "long-wave_birefringence_by_independent_particles": null, "Abbe_number": null}, "structure": {"cell": {"a": 6.37}, "sites": [["Sn", "4a", 0, 0, 0], ["Te", "4b", 0.5, 0.5, 0.5]], "relaxed_in": "r²SCAN", "starting_structure": "a measured one from the Crystallography Open Database"}, "notes_on_the_results": {"notes": ["Optical spectrum by independent particles, in the DFT code with r²SCAN, without excitons, local fields, phonons or spin–orbit coupling. Every transition is moved up by 0.11 eV, which makes the least direct gap the same as in HSE06, 0.24 eV. That is also its band gap.", "The transition across r²SCAN's least direct gap, at L, is weak: its Kane energy 2|p|²/m is 0.69 eV, as a mean over polarisations. The first one at that point whose mean Kane energy is 1 eV or more lies 0.19 eV higher.", "Averaged over polarisations, absorption reaches 1 per μm (10⁴ cm⁻¹) at 0.43 eV, which is 0.19 eV above the band gap of 0.24 eV, and 10 per μm at 0.81 eV. At 589 nm (2.10 eV) it is 143 per μm.", "Up to 7 eV, the mean ε₂ has a peak of 81 at 1.8 eV.", "With the ions held, the mean permittivity is 47.25 in the static limit, for a long-wave index of 6.87. At 589 nm the refractive index is 3.02. That photon's energy lies above the direct gap, so the index there is the real part of a complex one, and can change fast with the wavelength. The index doesn't rise from 656 nm to 486, where it is 6.39 and 3.07, so it has no Abbe number.", "Sunlight (AM1.5G) offers 69.0 mA/cm² above the band gap of 0.24 eV, of which a film 500 nm thick on a mirror, with no reflection at its front, absorbs 67.4. With only the radiative loss of a perfect absorber with that gap, the film's efficiency would be 2.6%.", "The unshifted direct gap is under 0.15 eV. The dipoles grow as one over that gap, and a shift doesn't shrink them, so the absorption near the edge can be far too high. These values therefore don't count as results."]}, "run_times": {"this_calculation": ["HSE06 single point with band energies, 4 runs (2 atoms, 6×6×6 k-mesh): from 9 s to 42 s (both of those: bands at 3 k-points) on 16 vCPUs (Intel Xeon), summing to 71 s.", "r²SCAN single point with independent-particle optics, 2 runs (2 atoms, 8×8×8 k-mesh): 3 s (1 k-point for the optics, 4 empty bands) and 17 s (13 empty bands) on 4 vCPUs (Intel Xeon).", "Together these used 20 vCPU-minutes."]}}